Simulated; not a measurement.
{"formula": "C18H8Cl2F3N5O2", "space_group": "P-1", "property": "relaxed structure and formation energy", "method": {"name": "r²SCAN+rVV10", "program": "dft", "known_error": "On molecular and organic crystals with hydrogen in our tests, none with a Hubbard U, it put 14 formation energies 0.1 eV per atom below their measured enthalpies, and made volumes 5% too small, on average. Its competing phases and elements may have used any of our builds. Put on one zero, their energies agreed within 0.13 meV per atom in nine of ten, but about one magnetic run in fifty ended in another state."}, "notes": ["The hull is built from a list of measured and predicted phases of these elements, in the same method. Most of those were relaxed by a learned potential and then loosely by DFT, which in a few left the potential's cell as it was.", "The formation energy leaves out zero-point energy, which matters with so much hydrogen.", "The cohesive energy is relative to free atoms, and not to free molecules.", "An organic compound can lie far above the hull and still keep, since its bonds change only over high barriers.", "The groups are judged by their atoms' distances, and leave out bonds to metals.", "A label such as C1 counts that element's sites, in the structure's order.", "The formation energy is relative to graphite, H₂ molecules, O₂ molecules, N₂ molecules, Cl₂ molecules and F₂ molecules.", "Our list of phases has no other structure of this formula, so none was compared.", "In a crystal of molecules, the gap in r²SCAN+rVV10 was typically 35 to 45% narrower than by G₀W₀ in our tests."], "values": {"formation_energy_eV_per_atom": -0.135, "energy_above_hull_meV_per_atom": 402, "cohesive_energy_eV_per_atom": 5.2, "band_gap_eV": 2.18, "gap_is_direct": false, "least_direct_gap_eV": 2.22, "density_g_per_cm3": 1.7, "volume_Å3_per_atom": 11.66, "magnetic_order": "none", "covalent_groups_of_non_metals_per_formula_unit": {"C18H8Cl2F3N5O2": 1}, "dimensions_of_bonding": 0, "is_polar": false, "nearest_neighbours_Å": {"C–H": 1.08, "C–N": 1.16, "O–N": 1.23, "C–F": 1.34, "N–N": 1.34, "C–C": 1.38, "C–Cl": 1.72}, "neighbours": {"C1, C8, C9, C11, C14, C17 and C18": "1 H at 1.08 Å and 2 C at 1.38 to 1.40 Å (C–C–C 104 to 120°)", "C2, C13 and C15": "2 C at 1.39 to 1.41 Å and 1 N at 1.34 to 1.46 Å", "C3": "1 H at 1.09 Å, 1 N at 1.29 Å and 1 C at 1.45 Å (N–C–C 123°)", "C4": "2 N at 1.37 and 1.38 Å and 1 C at 1.39 Å", "C5 and C6": "2 C at 1.38 to 1.40 Å (121° apart) and 1 Cl at 1.72 Å", "C7 and C12": "3 C at 1.39 to 1.50 Å", "C10": "3 F (1 at 1.34 and 2 at 1.35 Å) and 1 C at 1.50 Å", "C16": "1 N at 1.16 Å and 1 C at 1.41 Å (N–C–C 177°)", "H1, H2, H3, H4, H5, H6, H7 and H8": "1 C at 1.08 to 1.09 Å", "O1 and O2": "1 N at 1.23 Å", "N1": "2 C at 1.29 and 1.37 Å (116° apart)", "N2": "1 N at 1.34 Å and 2 C at 1.38 and 1.42 Å", "N3": "2 O at 1.23 Å (124° apart) and 1 C at 1.46 Å", "N4": "1 C at 1.16 Å", "N5": "1 N at 1.34 Å and 1 C at 1.34 Å (N–N–C 104°)", "Cl1 and Cl2": "1 C at 1.72 Å", "F1, F2 and F3": "1 C at 1.34 to 1.35 Å"}, "lowest_mixture_of_other_formulas": [{"formula": "C", "share_of_atoms": 0.428}, {"formula": "NH4Cl", "space_group": "P-43m", "share_of_atoms": 0.316, "formation_energy_eV_per_atom": -0.706, "structure_is_from": "the Materials Project"}, {"formula": "CF4", "space_group": "C2/c", "share_of_atoms": 0.099, "formation_energy_eV_per_atom": -2.036, "structure_is_from": "the Materials Project"}, {"formula": "N2", "space_group": "P4_2/mnm", "share_of_atoms": 0.079, "formation_energy_eV_per_atom": -0.047, "structure_is_from": "the Materials Project"}, {"formula": "CO2", "space_group": "Pa-3", "share_of_atoms": 0.079, "formation_energy_eV_per_atom": -1.384, "structure_is_from": "the Materials Project"}], "energy_above_that_mixture_meV_per_atom": 402}, "structure": {"cell": {"a": 6.883, "b": 10.148, "c": 13.574, "alpha": 72.52, "beta": 81.55, "gamma": 80.13}, "sites": [["C", "2i", 0.0043, 0.2997, 0.4425], ["C", "2i", 0.0355, 0.1365, 0.341], ["C", "2i", 0.0949, 0.7944, 0.9633], ["C", "2i", 0.0955, 0.0921, 0.1665], ["C", "2i", 0.1103, 0.2382, 0.3693], ["C", "2i", 0.1459, 0.9051, 0.6094], ["C", "2i", 0.1776, 0.7413, 0.5115], ["C", "2i", 0.2539, 0.844, 0.5359], ["C", "2i", 0.2544, 0.0215, 0.1191], ["C", "2i", 0.2858, 0.6742, 0.431], ["C", "2i", 0.2657, 0.6756, 0.1172], ["C", "2i", 0.2761, 0.7244, 0.0086], ["C", "2i", 0.3897, 0.9698, 0.1939], ["C", "2i", 0.3752, 0.3652, 1.0042], ["C", "2i", 0.393, 0.4167, 0.8964], ["C", "2i", 0.4206, 0.1067, 0.8184], ["C", "2i", 0.4314, 0.6037, 0.1651], ["C", "2i", 0.4571, 0.7052, 0.9485], ["H", "2i", 0.0325, 0.1906, 0.9806], ["H", "2i", 0.0648, 0.3785, 0.4629], ["H", "2i", 0.1262, 0.6938, 0.1629], ["H", "2i", 0.27, 0.0097, 0.042], ["H", "2i", 0.2347, 0.3841, 0.0488], ["H", "2i", 0.3929, 0.8785, 0.4975], ["H", "2i", 0.4279, 0.5642, 0.2484], ["H", "2i", 0.4631, 0.7454, 0.8648], ["O", "2i", 0.0573, 0.491, 0.8934], ["O", "2i", 0.2511, 0.5672, 0.7538], ["N", "2i", 0.0817, 0.8352, 0.8648], ["N", "2i", 0.1439, 0.0757, 0.2649], ["N", "2i", 0.2214, 0.4971, 0.8441], ["N", "2i", 0.2663, 0.1674, 0.8337], ["N", "2i", 0.323, 0.003, 0.2826], ["Cl", "2i", 0.2346, 0.0369, 0.6367], ["Cl", "2i", 0.3356, 0.2907, 0.3138], ["F", "2i", 0.189, 0.7133, 0.3447], ["F", "2i", 0.2979, 0.5337, 0.4653], ["F", "2i", 0.4707, 0.705, 0.4017]], "relaxed_in": "r²SCAN+rVV10", "before_relaxation": {"source": "a measured one from the Crystallography Open Database", "space_group": "P-1", "cell": {"a": 6.811, "b": 11.08, "c": 13.377, "alpha": 75.86, "beta": 84.84, "gamma": 81.3}, "sites": [["C", "2i", 0.016, 0.3016, 0.4324], ["C", "2i", 0.047, 0.141, 0.3371], ["C", "2i", 0.0908, 0.7933, 0.9681], ["C", "2i", 0.1007, 0.0943, 0.1615], ["C", "2i", 0.1167, 0.2414, 0.3596], ["C", "2i", 0.1232, 0.9012, 0.6104], ["C", "2i", 0.1554, 0.7406, 0.5183], ["C", "2i", 0.2256, 0.8412, 0.5377], ["C", "2i", 0.2515, 0.0255, 0.1169], ["C", "2i", 0.2608, 0.6758, 0.4383], ["C", "2i", 0.2661, 0.6715, 0.1212], ["C", "2i", 0.2706, 0.722, 0.0148], ["C", "2i", 0.3854, 0.9751, 0.1933], ["C", "2i", 0.3863, 0.367, 0.9979], ["C", "2i", 0.3989, 0.417, 0.8927], ["C", "2i", 0.4287, 0.1026, 0.8163], ["C", "2i", 0.4302, 0.6011, 0.1673], ["C", "2i", 0.4484, 0.7026, 0.9566], ["H", "2i", 0.012, 0.198, 0.987], ["H", "2i", 0.065, 0.377, 0.443], ["H", "2i", 0.144, 0.68, 0.158], ["H", "2i", 0.259, 0.012, 0.051], ["H", "2i", 0.261, 0.386, 0.04], ["H", "2i", 0.344, 0.871, 0.502], ["H", "2i", 0.433, 0.563, 0.236], ["H", "2i", 0.446, 0.735, 0.886], ["O", "2i", 0.0678, 0.4998, 0.8911], ["O", "2i", 0.2452, 0.5517, 0.7549], ["N", "2i", 0.0769, 0.8341, 0.8721], ["N", "2i", 0.1509, 0.0806, 0.2606], ["N", "2i", 0.2238, 0.4937, 0.8427], ["N", "2i", 0.2818, 0.1629, 0.8294], ["N", "2i", 0.3264, 0.0084, 0.2818], ["Cl", "2i", 0.2067, 0.0299, 0.6331], ["Cl", "2i", 0.3321, 0.2943, 0.2984], ["F", "2i", 0.1777, 0.7128, 0.3518], ["F", "2i", 0.272, 0.5558, 0.4663], ["F", "2i", 0.4443, 0.7002, 0.415]]}}, "measured": ["Measured at 298 K: a = 6.811 Å, b = 11.080 Å, c = 13.377 Å, α = 75.86°, β = 84.84° and γ = 81.30° (Zhong et al., Acta Crystallographica E, 2005; COD 2205230). The relaxed volume is 8.3% smaller. In the measured cell, the relaxed fractional coordinates put every atom but H within 0.29 Å of its measured place, and every H within 0.36 Å. A measured place of H is often rough, above all where it was found with X-rays, which hardly see H and put it too near the atom that it is bonded to. One C atom's 3 nearest F in the measured crystal lie at a mean of 1.29 Å, and in the relaxed one the same atoms lie at a mean of 1.35 Å. One N atom's 2 nearest O in the measured crystal lie at a mean of 1.20 Å, and in the relaxed one the same atoms lie at a mean of 1.23 Å. Either the calculation or the measurement may be at fault, since published coordinates are often much less sure than the cell."], "notes_on_the_results": {"notes": ["DFT reaches this structure both by itself and after a learned potential has taken the relaxation's first steps. No distortion of lower symmetry was looked for, except any that an order of spins or orbitals brings, so the crystal may be unstable against one.", "Its volume ends 8% smaller and its cell's b ends 8% shorter than in the measured structure from which it began. The calculation leaves out thermal and zero-point expansion.", "The strongest bonds, judged by their lengths, form separate C₁₈H₈O₂N₅Cl₂F₃ groups, and the shortest contact between those is H–O at 2.35 Å. Between atoms other than H it is F–F at 2.93 Å.", "No moments survive from a start with parallel spins.", "The band gap is indirect, from the zone-boundary point k = (0, 0.5, 0) to Γ. The least direct gap lies at a point near k = (0.06, −0.29, 0). Here k is in the reciprocal axes of the conventional cell."]}, "run_times": {"relaxation_and_ground_state": ["The learned potential PET-MAD, first guess at the structure, which DFT may not use (76 atoms): 43 s on 4 vCPUs (Intel Xeon).", "r²SCAN+rVV10 single point, 2 runs (76 atoms, 12 k-points, spin-polarised): 27 to 51 s each on 16 vCPUs (Intel Xeon).", "r²SCAN+rVV10 relaxation, 5 runs (76 atoms): from 15 s (12 k-points, 2 steps) to 2.1 min (12 k-points, 16 steps) on 16 vCPUs (Intel Xeon), summing to 5.0 min.", "r²SCAN+rVV10 single point with band energies, 3 runs (76 atoms, 12 k-points): from 22 s (bands at 15 k-points) to 1.7 min (bands at 82 k-points) on 16 vCPUs (Intel Xeon), summing to 2.8 min.", "Together these used 2.5 vCPU-hours."]}}